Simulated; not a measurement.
{"material": "amorphous SiO₂/largely crystalline HfO₂ with an oxide layer of 75% Tc and 25% Ba", "family": "dipole layers between amorphous silica and largely crystalline hafnia", "design": {"dopant": "Tc", "codopant": "Ba", "share": 25}, "added_cations_1e14_per_cm2": {"Ba": 1.81, "Tc": 5.44}, "method": "Learned potentials made this structure. NEP89 quenched the two films, and PET-MAD relaxed them, and then, with every mass set to 25 u, melted the middle of the stack at 5000 K, held it at 3200 K for 4.5 ps, cooled it to 1400 K in 9 ps and then to 100 K, and relaxed it. r²SCAN at 500 eV (PAW, Γ point, dipole correction) then relaxed it for up to 12 steps, towards 0.12 eV/Å. Atoms tagged 0 stayed where the potentials put them, and those tagged 2 moved as one body. The undoped stacks' and crystalline oxides' values were calculated beforehand in the DFT code, with the same PAW files. A threshold shift is the vacuum step of a blank, which is the same stack with a layer of HfO₂, less this stack's. In trials with Tc alone, no chain of bonds joined the silica to the hafnia in 8 of 11 cells. The shift of such a cell is that of two separate faces with the oxide between them, and not of a bonded gate stack.", "check_against_measurements": "This method missed its check: for six elements, differences between mean shifts were 0.32 V off, where 0.25 was allowed and predicting no change gives 0.44. That supports a large change's direction, and not its size. The other quantities are unchecked. No measured shift was compared for Ba. No measured shift was compared for Tc.", "limits": "There is no silicon channel, gate metal or fixed charge, and the layer was put at the interface by hand. The potentials have no explicit long-range electrostatics. PET-MAD's energies favour large dipoles more than r²SCAN's do, so it probably exaggerates differences between layers. The slab's free faces can set its gap. The melt's height is fixed by an assumed volume for each oxide, which the added thickness mostly repeats.", "note": "This is one small glass. Its step scatters from glass to glass by 0.6 to 1.2 V, depending on the layer, so only the mean of many is a prediction. A state's shares are as the DFT code divides it among the atoms, and another division would give other shares.", "zero_of_the_shifts": "The blank only adds HfO₂ to HfO₂, which should shift nothing, yet its vacuum step lies 0.26 ± 0.05 V from that of the stack with no layer, for an unknown cause. So the zero of these shifts is unsure by about that much, and those from the blank were mostly more negative than the measured ones.", "left_out_of_the_mean_because": "the gap was under 0.2 eV", "r2SCAN": {"vacuum_step_hafnia_less_silica_eV": -2.421, "slab_gap_eV": 0.17, "highest_filled_state_shares": {"O": 0.94, "Si": 0.04, "Hf": 0.0, "Tc": 0.01, "Ba": 0.01}, "lowest_empty_state_shares": {"O": 0.47, "Si": 0.0, "Hf": 0.03, "Tc": 0.5, "Ba": 0.0}, "threshold_shift_V": 1.145, "largest_force_left_eV_per_angstrom": 0.103, "dopants": {"Ba": {"effective_coordination_number": 7.28, "oxygen_bond_angstrom": 2.827, "share_of_its_oxygens_on_Si": 0.18, "share_of_its_oxygens_on_Hf": 0.53}, "Tc": {"effective_coordination_number": 4.0, "oxygen_bond_angstrom": 1.733, "share_of_its_oxygens_on_Si": 0.12, "share_of_its_oxygens_on_Hf": 0.4}}, "Si_O_Si_bridges": 45, "oxygens_on_one_Si": 6, "O_O_bonds": 0}, "structure_from_the_learned_potentials": {"cell_angstrom": [10.5, 10.5, 32.0], "elements": "O O O O O O Si O Si Si Si O O O O O Si Si Si O O O O O O Si Si Si O O O Si O O O O Si O O O O Si O O O O Si Si O O Si Si O O Si O O O O O Si Si Si Si O O O Si O O O Si O O Hf O O Hf Hf Hf O O O Hf O O O O Hf O O O Hf O O Hf O O O O Hf O Hf O O Hf O O O O O O Hf Hf Hf O Hf Hf O O O Hf Hf O Hf O O O Hf O Hf O O O O O O O O Hf Hf O O Hf O O Tc Tc Tc Tc O O Ba O O O Tc O O O O O Ba O O O O O O O O O O Tc O", "tags": "0100011001001011101011011001110111101000011011110111000011000001101010102222111211211221221221212221112212222111221111111222111212112121212222111111111111111111111111111111111", "positions_angstrom": [[2.609, 7.785, 8.393], [7.38, 5.168, 11.497], [5.663, 5.964, 8.61], [4.306, 8.141, 6.445], [8.296, 1.01, 6.282], [6.591, 7.5, 12.336], [9.072, 10.022, 11.727], [8.242, 5.737, 7.605], [5.286, 4.387, 8.544], [9.068, 2.636, 11.605], [10.488, 8.053, 6.559], [6.395, 3.799, 7.535], [3.244, 3.017, 11.476], [2.153, 3.563, 5.825], [5.568, 3.79, 10.013], [1.31, 9.659, 9.62], [3.697, 4.143, 12.548], [8.825, 5.439, 6.119], [2.314, 8.378, 9.846], [3.838, 4.085, 7.882], [3.964, 1.54, 9.263], [1.188, 4.742, 10.203], [0.274, 1.742, 6.115], [9.458, 1.05, 11.638], [4.984, 9.526, 12.892], [6.728, 1.001, 6.612], [0.624, 3.317, 6.359], [4.301, 9.956, 11.492], [7.7, 7.073, 9.861], [9.198, 9.387, 10.215], [6.477, 1.127, 8.24], [5.267, 0.574, 9.169], [2.976, 4.062, 13.955], [5.566, 0.152, 10.701], [5.323, 4.023, 12.603], [6.797, 8.0, 7.629], [0.574, 3.41, 9.516], [1.538, 8.068, 6.041], [9.853, 0.628, 8.309], [2.889, 5.972, 6.37], [6.051, 10.086, 6.188], [1.716, 5.787, 11.282], [1.497, 2.104, 9.84], [4.785, 4.361, 5.465], [3.069, 0.513, 11.531], [9.711, 3.363, 12.846], [2.928, 1.796, 10.52], [10.296, 9.534, 9.038], [9.567, 6.902, 5.821], [9.605, 3.174, 10.131], [6.481, 8.898, 13.151], [7.712, 6.723, 11.441], [9.976, 4.324, 5.789], [4.895, 9.647, 8.51], [7.15, 6.618, 8.422], [6.222, 2.207, 5.628], [4.731, 4.939, 16.141], [1.491, 7.296, 10.731], [7.487, 4.775, 5.356], [0.604, 3.731, 7.913], [3.409, 4.463, 6.348], [5.507, 8.925, 7.191], [6.265, 3.812, 5.914], [6.41, 3.889, 11.418], [3.648, 8.7, 10.694], [0.049, 7.833, 8.211], [10.258, 9.304, 12.618], [2.859, 7.511, 6.81], [7.419, 2.642, 11.535], [9.984, 9.557, 6.21], [7.677, 9.808, 12.514], [9.77, 0.587, 6.702], [8.849, 3.539, 24.63], [1.856, 8.79, 24.637], [7.099, 10.203, 25.115], [3.599, 1.144, 26.644], [8.821, 9.667, 20.509], [5.665, 9.253, 16.493], [5.243, 4.864, 22.347], [5.351, 2.29, 26.218], [8.037, 0.359, 18.534], [6.177, 4.965, 20.553], [3.605, 8.835, 26.595], [6.844, 2.944, 20.383], [3.347, 4.717, 23.015], [1.852, 6.068, 24.827], [7.102, 6.394, 26.639], [7.44, 2.877, 18.314], [7.101, 4.953, 25.114], [1.852, 3.54, 24.633], [0.162, 4.737, 22.977], [5.354, 3.537, 24.631], [3.6, 10.202, 25.119], [8.314, 6.423, 19.126], [8.851, 8.788, 24.633], [8.806, 8.946, 22.404], [0.102, 6.394, 26.642], [5.35, 0.816, 24.83], [7.101, 1.145, 26.64], [7.211, 5.064, 22.95], [5.378, 8.6, 22.494], [9.594, 1.297, 16.965], [8.85, 2.291, 26.215], [3.602, 3.585, 26.589], [3.404, 5.541, 18.586], [1.853, 7.539, 26.219], [1.852, 0.817, 24.829], [0.1, 1.145, 26.642], [3.603, 6.392, 26.64], [3.96, 10.125, 22.889], [5.151, 2.896, 21.664], [0.945, 9.428, 20.126], [0.101, 10.204, 25.118], [3.602, 4.953, 25.114], [9.963, 10.39, 18.848], [2.919, 8.114, 19.014], [4.408, 0.954, 21.362], [7.934, 6.056, 21.141], [8.685, 4.186, 20.8], [9.742, 8.415, 17.763], [0.772, 5.853, 12.65], [5.352, 7.54, 26.215], [1.851, 2.29, 26.217], [0.1, 8.836, 26.593], [1.034, 0.581, 21.394], [3.782, 2.901, 19.151], [7.059, 9.815, 23.007], [8.851, 0.814, 24.827], [1.766, 3.531, 22.56], [5.35, 8.788, 24.631], [6.876, 9.726, 19.77], [9.451, 7.109, 21.977], [5.352, 6.065, 24.825], [2.615, 1.795, 21.987], [7.099, 8.836, 26.59], [2.141, 6.068, 15.774], [7.101, 3.587, 26.592], [5.048, 9.516, 20.732], [0.098, 3.587, 26.589], [0.101, 4.955, 25.115], [8.852, 7.54, 26.218], [8.852, 6.067, 24.828], [0.052, 9.93, 22.818], [9.063, 3.29, 22.569], [4.372, 7.737, 16.37], [1.327, 10.13, 17.659], [7.914, 1.822, 16.979], [9.752, 6.731, 18.176], [2.678, 9.735, 18.681], [2.616, 4.128, 19.022], [7.987, 2.931, 15.721], [0.102, 1.406, 19.893], [0.592, 3.92, 14.736], [7.041, 7.934, 21.295], [9.15, 7.109, 12.059], [6.532, 8.713, 18.106], [3.835, 6.22, 15.512], [4.609, 6.816, 22.193], [1.883, 4.38, 20.666], [6.644, 0.728, 16.409], [7.726, 2.055, 21.902], [9.972, 7.322, 14.666], [1.652, 7.148, 21.827], [1.491, 3.708, 17.824], [4.284, 6.552, 13.932], [5.999, 1.121, 19.988], [0.165, 2.161, 22.491], [9.733, 5.73, 16.823], [3.234, 5.508, 11.708], [6.568, 8.825, 14.778], [1.738, 8.088, 13.53], [4.041, 10.149, 17.617], [2.912, 0.456, 20.006], [0.171, 7.576, 13.17], [0.604, 6.385, 19.144]]}, "structure_after_r2SCAN": {"cell_angstrom": [10.5, 10.5, 32.0], "elements": "O O O O O O Si O Si Si Si O O O O O Si Si Si O O O O O O Si Si Si O O O Si O O O O Si O O O O Si O O O O Si Si O O Si Si O O Si O O O O O Si Si Si Si O O O Si O O O Si O O Hf O O Hf Hf Hf O O O Hf O O O O Hf O O O Hf O O Hf O O O O Hf O Hf O O Hf O O O O O O Hf Hf Hf O Hf Hf O O O Hf Hf O Hf O O O Hf O Hf O O O O O O O O Hf Hf O O Hf O O Tc Tc Tc Tc O O Ba O O O Tc O O O O O Ba O O O O O O O O O O Tc O", "tags": "0100011001001011101011011001110111101000011011110111000011000001101010102222111211211221221221212221112212222111221111111222111212112121212222111111111111111111111111111111111", "positions_angstrom": [[2.609, 7.785, 8.393], [7.515, 5.08, 11.392], [5.663, 5.964, 8.61], [4.306, 8.141, 6.445], [8.296, 1.01, 6.282], [6.627, 7.389, 12.206], [9.099, 9.959, 11.685], [8.242, 5.737, 7.605], [5.286, 4.387, 8.544], [9.075, 2.567, 11.535], [10.488, 8.053, 6.559], [6.395, 3.799, 7.535], [3.229, 2.951, 11.639], [2.153, 3.563, 5.825], [5.563, 3.77, 10.004], [1.312, 9.66, 9.619], [3.798, 4.202, 12.48], [8.825, 5.439, 6.119], [2.308, 8.376, 9.838], [3.838, 4.085, 7.882], [3.998, 1.549, 9.335], [1.155, 4.728, 10.2], [0.274, 1.742, 6.115], [9.468, 0.989, 11.604], [5.031, 9.423, 12.867], [6.728, 1.001, 6.612], [0.624, 3.317, 6.359], [4.328, 9.904, 11.489], [7.777, 7.057, 9.823], [9.213, 9.333, 10.181], [6.477, 1.127, 8.24], [5.284, 0.562, 9.179], [3.156, 4.255, 13.949], [5.59, 0.105, 10.704], [5.408, 4.052, 12.55], [6.797, 8.0, 7.629], [0.581, 3.385, 9.502], [1.538, 8.068, 6.041], [9.853, 0.628, 8.309], [2.889, 5.972, 6.37], [6.051, 10.086, 6.188], [1.738, 5.77, 11.243], [1.537, 2.12, 9.888], [4.785, 4.361, 5.465], [3.106, 0.475, 11.568], [9.737, 3.309, 12.754], [2.952, 1.781, 10.584], [10.307, 9.519, 9.007], [9.567, 6.902, 5.821], [9.601, 3.103, 10.066], [6.525, 8.761, 13.043], [7.811, 6.648, 11.376], [9.976, 4.324, 5.789], [4.895, 9.647, 8.51], [7.15, 6.618, 8.422], [6.222, 2.207, 5.628], [4.84, 4.745, 15.911], [1.485, 7.29, 10.733], [7.487, 4.775, 5.356], [0.604, 3.731, 7.913], [3.409, 4.463, 6.348], [5.507, 8.925, 7.191], [6.265, 3.812, 5.914], [6.478, 3.856, 11.357], [3.649, 8.674, 10.686], [0.049, 7.833, 8.211], [10.291, 9.282, 12.604], [2.859, 7.511, 6.81], [7.425, 2.565, 11.487], [9.984, 9.557, 6.21], [7.704, 9.716, 12.458], [9.77, 0.587, 6.702], [8.898, 3.072, 24.338], [1.906, 8.323, 24.345], [7.149, 9.737, 24.824], [3.649, 0.677, 26.352], [8.903, 9.248, 20.221], [5.678, 8.91, 16.289], [5.292, 4.44, 22.071], [5.4, 1.824, 25.926], [8.062, 0.1, 18.368], [6.211, 4.563, 20.284], [3.654, 8.368, 26.303], [6.863, 2.536, 20.066], [3.392, 4.284, 22.732], [1.902, 5.601, 24.536], [7.152, 5.928, 26.348], [7.478, 2.584, 18.037], [7.15, 4.487, 24.822], [1.901, 3.074, 24.341], [0.212, 4.312, 22.686], [5.404, 3.07, 24.339], [3.65, 9.736, 24.827], [8.353, 6.069, 18.83], [8.9, 8.321, 24.342], [8.854, 8.516, 22.102], [0.152, 5.928, 26.35], [5.399, 0.35, 24.538], [7.151, 0.678, 26.348], [7.274, 4.612, 22.662], [5.429, 8.173, 22.204], [9.619, 0.885, 16.732], [8.9, 1.825, 25.923], [3.652, 3.119, 26.297], [3.479, 5.256, 18.389], [1.903, 7.072, 25.928], [1.901, 0.351, 24.537], [0.15, 0.679, 26.35], [3.652, 5.926, 26.348], [3.97, 9.662, 22.62], [5.191, 2.483, 21.397], [1.034, 9.07, 19.785], [0.151, 9.738, 24.826], [3.651, 4.487, 24.822], [9.986, 10.075, 18.549], [2.914, 7.79, 18.554], [4.452, 0.544, 21.122], [7.966, 5.64, 20.839], [8.736, 3.797, 20.498], [9.794, 8.077, 17.523], [0.885, 5.818, 12.66], [5.402, 7.073, 25.924], [1.901, 1.824, 25.926], [0.15, 8.369, 26.301], [1.088, 0.174, 21.12], [3.94, 2.607, 18.786], [7.109, 9.395, 22.718], [8.901, 0.348, 24.535], [1.809, 3.11, 22.266], [5.399, 8.322, 24.339], [6.934, 9.381, 19.525], [9.487, 6.673, 21.7], [5.402, 5.599, 24.533], [2.661, 1.37, 21.751], [7.148, 8.37, 26.298], [2.182, 5.926, 15.68], [7.151, 3.121, 26.3], [5.099, 9.126, 20.477], [0.148, 3.12, 26.297], [0.15, 4.488, 24.823], [8.901, 7.073, 25.927], [8.902, 5.6, 24.536], [0.121, 9.473, 22.523], [9.092, 2.879, 22.258], [4.399, 7.446, 16.196], [1.343, 9.843, 17.338], [7.948, 1.484, 16.728], [9.82, 6.4, 17.941], [2.676, 9.425, 18.36], [2.732, 3.796, 18.72], [8.079, 2.573, 15.46], [0.164, 1.038, 19.63], [0.659, 3.845, 14.574], [7.094, 7.519, 21.034], [9.222, 7.038, 12.044], [6.588, 8.384, 17.892], [3.853, 5.932, 15.23], [4.65, 6.393, 21.919], [1.97, 3.943, 20.359], [6.645, 0.428, 16.23], [7.784, 1.634, 21.555], [10.049, 7.321, 14.623], [1.688, 6.761, 21.714], [1.607, 3.414, 17.507], [4.358, 6.554, 13.744], [5.97, 0.739, 19.696], [0.198, 1.744, 22.201], [9.858, 5.401, 16.591], [3.287, 5.477, 11.564], [6.672, 8.568, 14.646], [1.808, 8.098, 13.493], [4.044, 9.909, 17.368], [2.966, 0.094, 19.736], [0.252, 7.566, 13.13], [0.632, 6.069, 18.959]]}, "run_times": ["melt and quench of 2 cells with the learned potential PET-MAD, 64 runs (175 atoms): 2,248 to 10,662 s each on 4 vCPUs (AMD EPYC, Intel Xeon).", "r²SCAN relaxation, 127 runs (175 atoms): 218 to 2,602 s each on 16 vCPUs (AMD EPYC, Intel Xeon).", "HSE06 single point, 2 runs (175 atoms): 895 to 1,028 s each on 16 vCPUs (AMD EPYC)."]}